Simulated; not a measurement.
{"formula": "Sr2GaNbO6", "space_group": "C2/m", "property": "effective masses", "method": {"name": "r²SCAN without spin–orbit coupling or phonons, as the bare bands' conductivity masses, averaged over each edge's carriers at 300 K", "program": "The DFT code and BoltzTraP2 26.3.1", "known_error": "In our tests against HSE06 with spin–orbit coupling, r²SCAN's mean masses were 8% off for the electrons of 12 semiconductors and 13% off for the holes of nine, which were mostly too light."}, "notes": ["A carrier's mass is the harmonic mean over directions.", "The distance to the next band is the least at one k-point, among the states within 0.1 eV of the edge.", "The remaining notes are on the crystal's structure and ground state.", "In a wide-gap oxide of Ti, V, Nb, Ta, Mo or W, the gap in r²SCAN is typically 0 to 15% below the measured edge of absorption, by our tests."], "structure": {"cell": {"a": 9.652, "b": 5.574, "c": 5.593, "beta": 125.4}, "sites": [["Sr", "4i", 0.2503, 0, 0.7516], ["Ga", "2a", 0, 0, 0], ["Nb", "2d", 0, 0.5, 0.5], ["O", "4i", 0.2499, 0, 0.2887], ["O", "8j", 0.0199, 0.2498, 0.7699]], "relaxed_in": "r²SCAN", "starting_structure": "a calculated one from the Alexandria database"}, "values": {"electron_mass_mₑ": 2.0, "electron_masses_by_direction_mₑ": {"along b": 1.5, "along c": 1.7, "normal to the bc plane": 3.7}, "electron_density_of_states_mass_mₑ": 4.4, "effective_density_of_conduction_states_at_300_K_per_cm3": 2.3e+20, "conduction_bottom_at": "Γ", "distance_to_the_next_conduction_band_eV": 0.0, "hole_mass_mₑ": 1.9, "hole_masses_by_direction_mₑ": {"along b": 1.4, "along c": 1.5, "normal to the bc plane": 4.9}, "hole_density_of_states_mass_mₑ": 5.3, "effective_density_of_valence_states_at_300_K_per_cm3": 3e+20, "valence_top_at": "Γ", "distance_to_the_next_valence_band_eV": 0.0}, "ground_state": {"method": "r²SCAN", "program": "dft", "energy_above_hull_meV_per_atom": 0, "magnetic_order": "none"}, "notes_on_the_results": {"notes": ["The remaining notes are on the crystal's structure and ground state.", "The crystal's relaxation began in space group P2_1/c with 20 atoms in the primitive cell, and ended within 0.03 Å of the higher symmetry of space group C2/m."]}, "run_times": {"this_property": ["r²SCAN single point with band energies, 2 runs (10 atoms, 4×4×4 k-mesh): 5 s (bands at 1 k-point) and 15 s (bands at 121 k-points) on 4 vCPUs (AMD EPYC).", "r²SCAN single point with band energies, 4 runs (10 atoms, 4×4×4 k-mesh): from 5 s (bands at 259 k-points) to 10 s (bands at 320 k-points) on 16 vCPUs (AMD EPYC), summing to 30 s.", "BoltzTraP2, band interpolation and Boltzmann transport (10 atoms, 7 bands, 644 irreducible k-points): 14 s on 4 vCPUs (AMD EPYC).", "Together these used 10 vCPU-minutes."]}}